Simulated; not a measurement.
{"formula": "Ge3N4", "space_group": "Fd-3m", "property": "relaxed structure and ground state", "method": {"name": "rev-vdW-DF2", "program": "VASP 6.6.1", "in_general": "The crystal is relaxed with density functional theory in VASP, a plane-wave PAW code, using rev-vdW-DF2, a nonlocal van der Waals functional, with spin. DFT starts from a learned potential's guess (PET-MAD or PET-OMat) where that lies near the starting structure, and from the starting structure too where the guess goes far. A few collinear magnetic orders are tried wherever a moment survives, and the relaxation keeps the starting symmetry unless such an order lowers it. All this is at 0 K, for perfectly ordered crystals, without zero-point energy, spin–orbit coupling or a Hubbard U. VASP gives the energies, forces and stresses, and our own optimiser moves the atoms and the cell, with the stress corrected for the finite cutoff."}, "structure": {"origin_choice": 2, "cell": {"a": 8.277}, "sites": [["Ge", "8a", 0.125, 0.125, 0.125], ["Ge", "16d", 0.5, 0.5, 0.5], ["N", "32e", 0.2582, 0.2582, 0.2582]], "relaxed_in": "rev-vdW-DF2", "starting_structure": "a calculated one from the Materials Project", "before_relaxation": {"space_group": "Fd-3m", "origin_choice": 2, "cell": {"a": 8.312}, "sites": [["Ge", "8a", 0.125, 0.125, 0.125], ["Ge", "16d", 0.5, 0.5, 0.5], ["N", "32e", 0.2582, 0.2582, 0.2582]]}}, "values": {"volume_Å3_per_atom": 10.13, "density_g_per_cm3": 6.42, "formation_energy_eV_per_atom": -0.057, "band_gap_eV": 2.02, "least_direct_gap_eV": 2.04, "magnetic_order": "none"}, "notes_on_the_results": {"notes": ["Relaxed Ge₃N₄: space group Fd-3m, 14 atoms in the primitive cell, 10.13 Å³ per atom, 6.42 g/cm³", "Neighbours: Ge1 has 4 N at 1.91 Å [GeN₄ tetrahedron]. Ge2 has 6 N at 2.00 Å [GeN₆ octahedron, angles 86 to 94°]. N has 4 Ge (1 at 1.91 and 3 at 2.00 Å). The shortest Ge–Ge distance is 2.93 Å.", "Formation energy: −0.057 eV per atom, from Ge (space group Fd-3m) and N₂ molecules.", "Magnetism: no moments survive from a start with parallel spins.", "Band gap (rev-vdW-DF2): 2.02 eV, indirect, from a point near k = (0.57, 0.57, 0) to Γ. The least direct gap is 2.04 eV, at Γ. Here k is in the reciprocal axes of the conventional cell."]}, "run_times": {"this_calculation": ["VASP, rev-vdW-DF2 single point, 2 runs (14 atoms): 35 s (4×4×4 k-mesh, spin-polarised, light settings) and 47 s (5×5×5 k-mesh) on 16 vCPUs (AMD EPYC).", "The learned potential PET-OMat, finite-difference Hessian to precondition DFT's relaxation (14 atoms): 9 s on 4 vCPUs (AMD EPYC).", "VASP, rev-vdW-DF2 relaxation (14 atoms, 4×4×4 k-mesh, 3 steps): 1.9 min on 16 vCPUs (AMD EPYC).", "VASP, rev-vdW-DF2 single point with band energies (14 atoms, 4×4×4 k-mesh, bands at 41 k-points): 98 s on 16 vCPUs (AMD EPYC).", "Together these used 79 vCPU-minutes."]}}